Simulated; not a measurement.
{"formula": "Ge2TeSe", "space_group": "R3m", "property": "point defect", "of": {"defect": "interstitial H"}, "method": {"name": "DD-RSH-CAM supercell at one k-point, with the atoms held where r²SCAN+rVV10 left them after a search in PBEsol, and corrected for its size", "program": "VASP 6.6.1, with our DFT code for the band gap and the permittivities, and pydefect 0.10.1 for the correction", "known_error": "Hydrogen's levels were 0.13 eV from measured ones on average in eight semiconductors."}, "notes": ["Charges from +1 to −1 were calculated, in a supercell of 48 atoms whose images lie 11.4 Å apart. There, at one mean-value k-point, away from Γ, VASP relaxed twelve defect structures with PBEsol, and then, with r²SCAN+rVV10, the best at each charge that the defect held. A relaxation stops, often at its first step in the second functional, once it is predicted to gain under 4 meV more in the first or 8 meV in the second, and that gain is counted. One that runs out of steps may have up to 50 meV left. The size correction (after Kumagai and Oba) uses a static permittivity of 16 to 26 by axis.", "Only its likeliest places were calculated, so a lower one may have been missed. Only the nearest neighbours are listed, so longer bonds may be left out.", "A shallow level's depth isn't the hybrid's own, since the model takes its mass and permittivity from the study in r²SCAN.", "The remaining notes are on the crystal's structure and ground state.", "With spin–orbit coupling a gap in r²SCAN+rVV10 is usually too narrow, so it needn't be nearer the real one than the gap without."], "caution": "The crystal's structure or ground state is in some doubt; see the notes after the results.", "values": {"host_band_gap_eV": 0.36, "stable_charges": [0, -1], "transition_levels": [{"charges": "0/-1", "above_valence_band_eV": 0.01, "below_conduction_band_eV": 0.35, "kind": "shallow acceptor"}]}, "structure": {"cell": {"a": 3.941, "c": 23.933}, "sites": [["Ge", "3a", 0, 0, 0], ["Ge", "3a", 0, 0, 0.17], ["Te", "3a", 0, 0, 0.5681], ["Se", "3a", 0, 0, 0.3864]], "relaxed_in": "r²SCAN+rVV10", "starting_structure": "a calculated one from the Alexandria database"}, "ground_state": {"method": "r²SCAN+rVV10", "program": "our DFT code", "energy_above_hull_meV_per_atom": 85, "magnetic_order": "none"}, "notes_on_the_results": {"notes": ["VASP then ran DD-RSH-CAM on two of the defect's structures and on the perfect cell, with the atoms held. Those are the states that were stable in r²SCAN or might become so, and the hybrid hasn't tested any other charge. The valence-band top is the perfect cell's highest level, moved by r²SCAN's step from its k-point to the true top, and the gap of 0.4 eV is DD-RSH-CAM's by our DFT code. These values leave out spin–orbit coupling, which narrows the ground state's gap by 0.14 eV. DD-RSH-CAM's share of exact exchange falls from 100% at short range to 6% at long range, which is the inverse of the crystal's electronic permittivity, and is half way between at 0.4 Å.", "As the Fermi level rises through the gap, the defect's charge goes from 0 to −1. (0/−1) is shallow: no deeper state of its hole was found, and a hydrogen-like model with a calculated band mass of 0.4 free-electron masses binds it by roughly 0.011 eV. No positive state was found to be stable in the gap.", "Counting from the valence-band top, the study from r²SCAN+rVV10's energies, in HSE06's gap of 0.5 eV, has (0/−1) shallow, about 0.011 eV from the valence-band top by a hydrogen-like model.", "At a charge of −1, it has 1 Ge at 1.70 Å, and one Ge atom has moved 0.7 Å towards it.", "The remaining notes are on the crystal's structure and ground state.", "Another structure of this formula, one from the Materials Project in space group R-3m, whose strongest bonds, judged by their lengths, form a three-dimensional network, lies 11 meV per atom below the crystal.", "In r²SCAN+rVV10, a gap as narrow as this crystal's is often half the real one, or less."]}, "run_times": {"this_property": ["Our DFT code, r²SCAN DFPT permittivity and Born charges with their ground state (4 atoms, 256 k-points, 864-point k-mesh for the density and further k-points of its own for the field's response): 77 s on 4 vCPUs (AMD EPYC).", "Our DFT code, RPA@r²SCAN dielectric matrix at one q-point with its ground state (4 atoms, 4 k-points, 963 empty bands, 150 eV screening cutoff): 7 s on 16 vCPUs (AMD EPYC).", "Our DFT code, DD-RSH-CAM single point (4 atoms, 196 k-points): 42 s on 16 vCPUs (AMD EPYC).", "Our DFT code, DD-RSH-CAM's screened stand-in single point with band energies (4 atoms, 196 k-points, bands at 6 k-points): 98 s on 16 vCPUs (AMD EPYC).", "Our DFT code, r²SCAN single point, 2 runs (4 atoms): 5 s (100 k-points) and 7 s (432 k-points) on 4 vCPUs (AMD EPYC).", "Our DFT code, r²SCAN single point with band energies, 6 runs (4 atoms, 256 k-points): from 6 s (bands at 23 k-points) to 10 s (bands at 152 k-points) on 4 vCPUs (AMD EPYC), summing to 45 s.", "Our DFT code, HSE06 single point with band energies (4 atoms, 196 k-points, bands at 6 k-points): 80 s on 16 vCPUs (AMD EPYC).", "Our DFT code, r²SCAN DFPT Γ-point phonons, permittivity and Born charges with their ground state (4 atoms, 256 k-points, 864-point k-mesh for the density and further k-points of its own for the field's response): 37 s on 16 vCPUs (AMD EPYC).", "pydefect, finite-size charge corrections, 13 runs: 2 to 3 s each on 4 vCPUs (AMD EPYC), summing to 32 s.", "Its runs, timed or not, include those on the perfect crystal, and the semilocal search for the defect's structures."]}}